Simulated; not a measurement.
{"formula": "Cu2TeBr6", "space_group": "R-3", "property": "spin–orbit splittings at the band edges", "method": {"name": "r²SCAN with spin–orbit coupling", "program": "dft", "known_error": "In our tests on 11 semiconductors with no atom heavier than tellurium, r²SCAN's split-off energies were typically 5% under the measured ones (in Carrier and Wei, arXiv:cond-mat/0403409), while its gaps are usually too narrow, and its spin splittings have had only one test against measurement (Sakano et al., arXiv:1205.3005)."}, "notes": ["The bands, and so the gap, were made self-consistent with spin–orbit coupling, with no atom moved.", "The crystal has an inversion, which with time reversal keeps every level twofold, so no band's spins are split.", "Coordinates of k are in the reciprocal axes of the conventional cell.", "The remaining notes are on the crystal's structure and ground state.", "r²SCAN binds monovalent Cu in halides too weakly against divalent Cu and the metal, by 0.3 to 0.5 eV for each Cu atom in our tests against measurement. So it makes the real CuCl, CuBr and CuI unstable, and halides with less Cu too stable.", "r²SCAN+rVV10 puts Cu's and Ag's filled d levels too high, so such a compound's gap is typically 1 to 2 eV too narrow, and can close.", "With spin–orbit coupling a gap in r²SCAN+rVV10 is usually too narrow, so it needn't be nearer the real one than the gap without."], "structure": {"cell": {"a": 6.763, "c": 18.889}, "sites": [["Cu", "6c", 0, 0, 0.2571], ["Te", "3a", 0, 0, 0], ["Br", "18f", 0.0154, 0.3406, 0.0841]], "relaxed_in": "r²SCAN+rVV10", "starting_structure": "a calculated one, made by putting other elements into a structure from the Materials Project or the Crystallography Open Database and relaxing it with the learned potential PET-OMat"}, "values": {"r²SCAN_gap_without_the_coupling_eV": 1.42, "r²SCAN_gap_with_the_coupling_eV": 1.24, "valence_top_at": "zone-boundary point k = (0, 0.5, 1)", "conduction_bottom_at": "Γ", "valence_spin_splitting_meV": 0, "valence_spin_splitting_coefficient_α_eV_Å": 0, "conduction_spin_splitting_meV": 0, "conduction_spin_splitting_coefficient_α_eV_Å": 0}, "ground_state": {"method": "r²SCAN+rVV10", "program": "dft", "energy_above_hull_meV_per_atom": 39, "magnetic_order": "none"}, "notes_on_the_results": {"notes": ["Without the coupling, neither edge is a threefold level that lies clear of the other bands, so no split-off energy is given."]}, "run_times": {"this_property": ["r²SCAN single point, 2 runs (9 atoms): 6 s (50 k-points) and 16 s (196 k-points) on 4 vCPUs (Intel Xeon).", "r²SCAN single point with band energies, 2 runs (9 atoms, 50 k-points): 12 s (bands at 19 k-points) and 14 s (bands at 42 k-points) on 4 vCPUs (Intel Xeon).", "r²SCAN+SOC single point with band energies (9 atoms, 50 k-points, with a search for the band edges over many further k-points): 10 s on 16 vCPUs (Intel Xeon).", "Together these used 5.9 vCPU-minutes."]}}